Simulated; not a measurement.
{"formula": "CePd2Sn2", "space_group": "P2_1/m", "property": "a calculation that gave no result", "of": {"calculation": "small strains"}, "method": {"name": "small strains, for the crystal as relaxed in r²SCAN", "program": "The DFT code for the ground state"}, "notes": ["The remaining notes are on the crystal's structure and ground state.", "r²SCAN leaves the 4f electron of trivalent Ce at the Fermi level, which can make an insulator a metal. A partly filled 4f shell has several states in r²SCAN, and a calculation can end in one that is up to 0.1 eV per atom above the lowest.", "r²SCAN can give a metal moments that are too large, or that the real one lacks, and can choose the wrong order."], "caution": "The crystal's structure or ground state is in some doubt; see the notes after the results.", "structure": {"cell": {"a": 4.64, "b": 4.617, "c": 10.503, "beta": 91.29}, "sites": [["Ce", "2e", 0.239, 0.25, 0.2446], ["Pd", "2e", 0.2558, 0.25, 0.6289], ["Pd", "2e", 0.7889, 0.25, 0.001], ["Sn", "2e", 0.2798, 0.25, 0.8767], ["Sn", "2e", 0.7499, 0.25, 0.5004]], "relaxed_in": "r²SCAN", "starting_structure": "a calculated one from the Materials Project"}, "ground_state": {"method": "r²SCAN", "program": "dft", "energy_above_hull_meV_per_atom": 0, "magnetic_order": "antiferromagnetic", "kind_of_order_is_decided_in_this_method": false}, "notes_on_the_results": {"notes": ["A strained cell's electrons did not reach self-consistency.", "The remaining notes are on the crystal's structure and ground state.", "The crystal's relaxation began in space group P4/nmm with 10 atoms in the primitive cell, and didn't keep that symmetry.", "The magnetic order is undecided, since the lowest states are too close to rank with confidence."]}, "run_times": {"this_calculation": ["r²SCAN relaxation in a fixed cell for the elastic constants, 4 runs (20 atoms, 250 k-points, spin-polarised): from 11 min (5 steps) to 14 min (7 steps) on 16 vCPUs (AMD EPYC), summing to 53 min.", "r²SCAN relaxation in a fixed cell for the elastic constants, with its SCF unconverged, 7 runs (20 atoms, 250 k-points, spin-polarised): 6.7 to 22 min each on 16 vCPUs (AMD EPYC), summing to 91 min.", "Together these used 39 vCPU-hours."]}}